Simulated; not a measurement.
{"formula": "KNa2TlCl6", "space_group": "R3", "property": "relaxed structure and formation energy", "method": {"name": "r²SCAN+rVV10", "program": "dft"}, "notes": ["A learned potential took the relaxation's first steps, and DFT finished it. No distortion of lower symmetry was looked for, except any that an order of spins or orbitals brings, so the crystal may be unstable against one.", "The values with spin–orbit coupling rest on a further run, with no atom moved. All the others leave it out.", "The hull is built from a list of measured and predicted phases of these elements, in the same method. Most of those were relaxed by a learned potential and then loosely by DFT, which in a few left the potential's cell as it was.", "Without spin–orbit coupling, which lowers free atoms of Tl, Pb, Bi and Po, the cohesive energy is too high.", "A label such as Na1 counts that element's sites, in the structure's order.", "The formation energy is relative to bcc K, bcc Na, hcp Tl and Cl₂ molecules.", "Our list of phases has no other structure of this formula, so none was compared.", "The gap of a halide in r²SCAN+rVV10 is typically 25 to 35% too narrow, by our tests."], "values": {"formation_energy_eV_per_atom": -1.691, "energy_above_hull_meV_per_atom": 25, "cohesive_energy_eV_per_atom": 3.03, "band_gap_eV": 2.94, "gap_is_direct": false, "least_direct_gap_eV": 2.97, "density_g_per_cm3": 3.09, "volume_Å3_per_atom": 27.01, "magnetic_order": "none", "formation_energy_with_spin_orbit_eV_per_atom": -1.682, "band_gap_with_spin_orbit_eV": 2.92, "least_direct_gap_with_spin_orbit_eV": 2.95, "dimensions_of_bonding": 3, "is_polar": true, "nearest_neighbours_Å": {"Tl–Cl": 2.6, "Na–Cl": 2.71, "K–Cl": 2.99}, "neighbours": {"K": "6 Cl (3 at 2.99 and 3 at 3.19 Å) [KCl₆ octahedron, angles 79 to 107°]", "Na1": "6 Cl (3 at 2.71 and 3 at 2.84 Å) [NaCl₆ octahedron, angles 79 to 97°]", "Na2": "6 Cl (3 at 2.78 and 3 at 2.85 Å) [NaCl₆ octahedron, angles 76 to 100°]", "Tl": "6 Cl (3 at 2.60 and 3 at 2.62 Å) [TlCl₆ octahedron, angles 84 to 96°]", "Cl1": "1 Tl at 2.60 Å, 2 Na at 2.78 and 2.84 Å and 1 K at 3.19 Å", "Cl2": "1 Tl at 2.62 Å, 2 Na at 2.71 and 2.85 Å and 1 K at 2.99 Å"}, "shortest_distances_of_other_pairs_Å": {"Na–Tl": 3.69, "K–Na": 3.78}, "lowest_mixture_of_other_formulas": [{"formula": "Na3TlCl6", "space_group": "P-31c", "share_of_atoms": 0.5, "formation_energy_eV_per_atom": -1.665, "structure_is_by_analogy": true}, {"formula": "K2NaTlCl6", "space_group": "P2_1/c", "share_of_atoms": 0.5, "formation_energy_eV_per_atom": -1.766, "structure_is_from": "Alexandria"}], "energy_above_that_mixture_meV_per_atom": 25}, "structure": {"cell": {"a": 7.011, "c": 19.037}, "sites": [["K", "3a", 0, 0, 0], ["Na", "3a", 0, 0, 0.1986], ["Na", "3a", 0, 0, 0.7131], ["Tl", "3a", 0, 0, 0.5194], ["Cl", "9b", 0.0233, 0.3447, 0.1142], ["Cl", "9b", 0.0722, 0.715, 0.274]], "relaxed_in": "r²SCAN+rVV10", "before_relaxation": {"source": "a calculated one from the Alexandria database", "space_group": "R3", "cell": {"a": 7.164, "c": 19.583}, "sites": [["K", "3a", 0, 0, 0], ["Na", "3a", 0, 0, 0.2001], ["Na", "3a", 0, 0, 0.7136], ["Tl", "3a", 0, 0, 0.5177], ["Cl", "9b", 0.0255, 0.3456, 0.1147], ["Cl", "9b", 0.0724, 0.7094, 0.2723]]}}, "notes_on_the_results": {"notes": ["Through its 6 Cl, Na1 shares edges with 3 Tl, and corners with 6 Na (Na–Cl–Na 125 to 146°). Through its 6 Cl, Na2 shares a face with 1 Tl, and corners with 6 Na (Na–Cl–Na 125 to 146°) and 3 Tl. Through its 6 Cl, Tl shares a face with 1 Na, edges with 3 Na, and corners with 3 Na. That count leaves out K.", "No moments survive from a start with parallel spins.", "The band gap is indirect, from a point near k = (0, 0, 1.03) to Γ. The least direct gap lies at Γ. Here k is in the reciprocal axes of the conventional cell."], "on_the_method": {"known_error": "On compounds with a large volume per atom in our tests, it missed measured formation enthalpies by 0.06 eV per atom and volumes by 1.7% on average. Its competing phases and elements may have used any of our builds. Put on one zero, their energies agreed within 0.13 meV per atom in nine of ten, but about one magnetic run in fifty ended in another state."}}, "run_times": {"relaxation_and_ground_state": ["The learned potential PET-MAD, first guess at the structure, which DFT may not use (10 atoms): 16 s on 4 vCPUs (AMD EPYC).", "r²SCAN+rVV10 single point, 3 runs (10 atoms): from 5 s (25 k-points) to 11 s (50 k-points, spin-polarised) on 4 vCPUs (AMD EPYC), summing to 26 s.", "r²SCAN+rVV10 relaxation (10 atoms, 50 k-points, 5 steps): 7 s on 16 vCPUs (Intel Xeon).", "r²SCAN+rVV10 single point with band energies, 2 runs (10 atoms, 50 k-points): 9 s (bands at 32 k-points) and 10 s (bands at 41 k-points) on 4 vCPUs (AMD EPYC).", "r²SCAN+rVV10+SOC single point with band energies (10 atoms, 25 k-points, bands at 10 k-points): 16 s on 16 vCPUs (Intel Xeon).", "Together these used 10 vCPU-minutes."]}}